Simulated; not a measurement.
{"formula": "ScZrPTe", "space_group": "R3m", "property": "electric field gradients and quadrupole couplings", "method": {"name": "r²SCAN", "program": "dft", "known_error": "In our tests on 74 crystals, 83 quadrupole couplings of various elements lay typically 10% from the measured ones, and within 25% four times in five, though small ones can be far off."}, "notes": ["The gradients are for atoms at rest. Vzz is the tensor's principal value of largest size. A coupling is the size of eQVzz/h, for the isotope's tabulated quadrupole moment Q (Stone, IAEA, INDC(NDS)-0833, 2021).", "Spin–orbit coupling is left out, which can move the gradients at and beside Te. In our tests it moved some heavy elements' by next to nothing, and Bi's in Bi₂Se₃ by over half."], "caution": "Some of these results are doubtful; see the notes after them.", "values": {"sites": {"Sc": {"Vzz_1e21_V_per_m2": 0.45, "asymmetry": 0.0, "Vzz_axis": "along c", "isotope": "45Sc", "quadrupole_coupling_size_MHz": 2.41, "highest_NQR_line_MHz": 0.517}, "Zr": {"Vzz_1e21_V_per_m2": 0.58, "asymmetry": 0.0, "isotope": "91Zr", "quadrupole_coupling_size_MHz": 2.45, "highest_NQR_line_MHz": 0.734}, "P": {"Vzz_1e21_V_per_m2": 0.37, "asymmetry": 0.0}, "Te": {"Vzz_1e21_V_per_m2": 6.54, "asymmetry": 0.0}}}, "structure": {"cell": {"a": 3.838, "c": 20.426}, "sites": [["Sc", "3a", 0, 0, 0], ["Zr", "3a", 0, 0, 0.2001], ["P", "3a", 0, 0, 0.5992], ["Te", "3a", 0, 0, 0.7682]], "relaxed_in": "r²SCAN", "starting_structure": "a calculated one from the Alexandria database"}, "ground_state": {"method": "r²SCAN", "program": "dft", "energy_above_hull_meV_per_atom": 68, "magnetic_order": "none"}, "notes_on_the_results": {"notes": ["At Zr, P and Te, a coarser mesh of k-points may change the gradient by up to a quarter, or by 0.04 × 10²¹ V/m² where it is small.", "The remaining notes are on the crystal's structure and ground state.", "The ground state's bands, in r²SCAN, touch or overlap only slightly, and that functional can close a real gap."]}, "run_times": {"this_property": ["r²SCAN single point with electric field gradients (4 atoms, 13,500 k-points): 24 s on 16 vCPUs (AMD EPYC).", "r²SCAN single point with electric field gradients (4 atoms, 4,624 k-points): 45 s on 4 vCPUs (AMD EPYC).", "Together these used 9.4 vCPU-minutes."]}}